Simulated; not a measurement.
{"formula": "VPt2", "space_group": "Immm", "property": "relaxed structure and ground state", "method": {"name": "PBE", "program": "dft", "in_general": "The crystal is relaxed with density functional theory in a plane-wave PAW code, using PBE, a GGA functional, with spin. DFT starts from a learned potential's guess (PET-MAD or PET-OMat) where that lies near the starting structure, and from the starting structure too where the guess goes far. A few collinear magnetic orders are tried wherever a moment survives, and the relaxation keeps the starting symmetry unless such an order lowers it. All this is at 0 K, for perfectly ordered crystals, without zero-point energy, spin–orbit coupling, a Hubbard U or long-range dispersion forces."}, "values": {"volume_Å3_per_atom": 14.7, "density_g_per_cm3": 16.6, "formation_energy_eV_per_atom": -0.555, "band_gap_eV": 0.0, "magnetic_order": "none"}, "structure": {"cell": {"a": 2.742, "b": 3.822, "c": 8.419}, "sites": [["V", "2a", 0, 0, 0], ["Pt", "4i", 0, 0, 0.3396]], "relaxed_in": "PBE", "starting_structure": "a measured one from the Crystallography Open Database", "before_relaxation": {"space_group": "Immm", "cell": {"a": 2.73, "b": 3.8, "c": 8.323}, "sites": [["V", "2a", 0, 0, 0], ["Pt", "4i", 0, 0, 0.341]]}}, "measured": ["Measured at an unlisted temperature: a = 2.730 Å, b = 3.800 Å and c = 8.323 Å (Giessen and Grant, Journal of the Less-Common Metals 8, 114, 1965; COD 1538092). The relaxed volume is 2.2% larger. In the measured cell, the relaxed fractional coordinates put every atom within 0.02 Å of its measured place."], "notes_on_the_results": {"notes": ["Relaxed VPt₂: space group Immm, 3 atoms in the primitive cell, 14.70 Å³ per atom, 16.60 g/cm³", "Neighbours: V has 10 Pt (8 at 2.71 and 2 at 2.86 Å) and 2 V at 2.74 Å [cuboctahedron]. Pt has 7 Pt (1 at 2.70, 2 at 2.74 and 4 at 2.79 Å) and 5 V (4 at 2.71 and 1 at 2.86 Å) [cuboctahedron].", "Formation energy: −0.555 eV per atom, from bcc V (space group Im-3m) and fcc Pt (space group Fm-3m).", "Magnetism: no moments. No lower state came from starting with parallel or opposed spins.", "Band gap (PBE): none, so it is a metal. The density of states at the Fermi level, averaged over about 0.1 eV, is 0.71 per eV per atom."]}, "run_times": {"this_calculation": ["PBE single point, 11 runs: from 5 s (3 atoms, 192 k-points, spin-polarised) to 22 s (6 atoms, 512 k-points, spin-polarised, light settings) on 4 vCPUs (Intel Xeon), summing to 2.2 min.", "PBE relaxation (3 atoms, 960 k-points, 5 steps): 11 s on 4 vCPUs (Intel Xeon).", "PBE relaxation (3 atoms, 4,608 k-points, 6 steps): 8 s on 16 vCPUs (Intel Xeon).", "PBE single point with band energies (3 atoms, 960 k-points, bands at 711 k-points): 11 s on 4 vCPUs (Intel Xeon).", "Together these used 12 vCPU-minutes."]}}